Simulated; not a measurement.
{"formula": "HfRuIrAl", "space_group": "F-43m", "property": "lattice thermal conductivity", "of": {"temperature_K": 300}, "method": {"name": "the phonons' Boltzmann equation with three-phonon, four-phonon and isotope scattering, and wave-like tunnelling between branches, on forces from r²SCAN", "program": "The DFT code, phono3py 4.13 and FourPhonon 1.3, with our own scripts for the force constants", "known_error": "In our test of r²SCAN near 300 K on 44 crystals that are bonded in three dimensions, it lay typically 13% above single crystals' measured values and 50% above polycrystals', and one in ten was off by a factor of 2."}, "notes": ["The conductivity is a mean over directions, for the perfect lattice as it is at 0 K, whether or not that survives to this temperature.", "The force constants were fitted to the forces in 84 randomly displaced supercells, without the long-range forces of Born charges, for which the crystal's gap in r²SCAN is too narrow.", "The strongest bonds set the cubic forces' share, which says little of a loosely held atom.", "The carriers' medians are weighted by the heat that each mode carries, and that of the free path needn't be the product of the other two. These medians follow whichever modes still carry the heat, so more scattering can raise them.", "Branches are counted from the lowest at each wavevector.", "The phonons' mesh has 3,375 wavevectors, and a listed mode's share of the heat is that of all its equivalent wavevectors together. The modes nearest Γ also stand for the longer waves that the mesh misses, so their shares, and those of the lowest frequencies, depend on the mesh.", "The grains' walls are taken to scatter every phonon.", "The crystal is taken as perfectly ordered, and any mixing of its elements on one kind of site, as in a solid solution, would usually lower the conductivity, and greatly if their masses differ widely.", "Wavevectors q are in the reciprocal axes of the conventional cell.", "The values leave out spin–orbit coupling.", "The remaining notes are on the crystal's structure and ground state.", "The ground state's two gaps alone don't show whether spin–orbit coupling has inverted the bands.", "In an intermetallic compound, boride, carbide or silicide of a transition metal, the gap in r²SCAN can be too wide as well as too narrow."], "structure": {"cell": {"a": 6.249}, "sites": [["Hf", "4a", 0, 0, 0], ["Ru", "4c", 0.25, 0.25, 0.25], ["Ir", "4d", 0.75, 0.75, 0.75], ["Al", "4b", 0.5, 0.5, 0.5]], "relaxed_in": "r²SCAN", "starting_structure": "a calculated one from the Alexandria database"}, "values": {"conductivity_W_per_m_K": 20, "isotopically_pure_conductivity_W_per_m_K": 20, "conductivity_in_100_nm_grains_W_per_m_K": 10, "frequency_below_which_heat_is_carried_in_100_nm_grains_cm-1": {"50%": 93, "90%": 166}, "percent_of_heat_by_the_lowest_three_branches_in_100_nm_grains": 80, "lattice_thermal_diffusivity_mm2_per_s": 7.9, "isochoric_heat_capacity_MJ_per_m3_K": 2.51, "heat_carriers": {"median_free_path_nm": 84, "median_speed_km_per_s": 2.8, "median_lifetime_ps": 29, "percent_of_heat_capacity_that_carries_half_the_heat": 1.9}, "frequency_below_which_heat_is_carried_cm-1": {"50%": 78, "90%": 153}, "percent_of_heat_by_frequency_cm-1": {"0 to 20": 6, "20 to 40": 14, "40 to 60": 11, "60 to 80": 22, "80 to 100": 17, "100 to 120": 12, "120 to 140": 6, "140 to 160": 4, "160 to 180": 4, "over 180": 4}, "percent_of_heat_by_branch": {"1": 24, "2": 28, "3": 36, "4": 3, "5": 3, "6": 3, "7 to 12": 4}, "modes_that_carry_the_most_heat": [{"branch": 3, "at": "q = (1/5, 1/15, 1/15)", "equivalent_wavevectors": 24, "frequency_cm-1": 62, "speed_km_per_s": 4.8, "lifetime_ps": 58, "percent_of_heat": 4.3}, {"branch": 3, "at": "q = (1/15, 1/15, 1/15)", "equivalent_wavevectors": 8, "frequency_cm-1": 33, "speed_km_per_s": 5.3, "lifetime_ps": 84, "percent_of_heat": 3.4}, {"branch": 1, "at": "q = (1/15, 1/15, 1/15)", "equivalent_wavevectors": 8, "frequency_cm-1": 19, "speed_km_per_s": 3.0, "lifetime_ps": 230, "percent_of_heat": 3.1}, {"branch": 2, "at": "q = (1/15, 1/15, 1/15)", "equivalent_wavevectors": 8, "frequency_cm-1": 19, "speed_km_per_s": 3.0, "lifetime_ps": 230, "percent_of_heat": 3.1}, {"branch": 3, "at": "q = (2/15, 0, 0)", "equivalent_wavevectors": 6, "frequency_cm-1": 38, "speed_km_per_s": 5.2, "lifetime_ps": 100, "percent_of_heat": 2.9}, {"branch": 3, "at": "q = (2/15, 2/15, 0)", "equivalent_wavevectors": 12, "frequency_cm-1": 53, "speed_km_per_s": 5.0, "lifetime_ps": 52, "percent_of_heat": 2.2}, {"branch": 3, "at": "q = (1/3, 1/5, 1/15)", "equivalent_wavevectors": 48, "frequency_cm-1": 102, "speed_km_per_s": 3.8, "lifetime_ps": 27, "percent_of_heat": 2.1}, {"branch": 3, "at": "q = (1/5, 1/5, 1/15)", "equivalent_wavevectors": 24, "frequency_cm-1": 79, "speed_km_per_s": 4.5, "lifetime_ps": 36, "percent_of_heat": 2.0}], "heat_capacity_weighted_anharmonic_linewidth_percent_of_frequency": 0.39, "cubic_forces_at_classical_thermal_displacements_percent_of_harmonic": 10, "four_phonon_percent_of_heat_carrying_phonons_scattering": 3, "tunnelling_percent_of_conductivity": 0}, "ground_state": {"method": "r²SCAN", "program": "dft", "energy_above_hull_meV_per_atom": 0, "magnetic_order": "none"}, "notes_on_the_results": {"notes": ["The conductivity would be 4% higher without four-phonon scattering, and 1% lower in the relaxation-time approximation.", "Our own correction for the longest sound waves, which phono3py's mesh samples poorly, gives 8% of the conductivity.", "By the fitted force constants, the lowest optical mode at Γ is 175 cm⁻¹, with 50% of its kinetic energy on Hf and 49% on Ir; and the lowest mode of the waves that double the cell, at L, is 99 cm⁻¹, moving the atoms mostly across the wavevector, with 46% of its kinetic energy on Ir and 45% on Hf. A mode can be low because its atoms are heavy, so these shares needn't show which atom is held most loosely.", "A separate calculation of its harmonic spectrum, by frozen waves, found no imaginary mode at its own wavevectors."]}, "run_times": {"this_property": ["Drawing of randomly displaced supercells: 1 s on 4 vCPUs (AMD EPYC).", "r²SCAN single point, 80 runs: from 13 s (16 atoms, 96 k-points) to 57 s (32 atoms, 90 k-points) on 16 vCPUs (AMD EPYC), summing to 32 min.", "r²SCAN single point, 8 runs (16 atoms): from 28 s (4×4×4 k-mesh) to 37 s (72 k-points) on 4 vCPUs (AMD EPYC), summing to 4.3 min.", "phono3py and FourPhonon, phonon Boltzmann transport with three-phonon scattering and randomly sampled four-phonon processes, after a fit of force constants to given forces (4 atoms, 3,375 three-phonon q-points): 91 s on 16 vCPUs (Intel Xeon).", "Together these used 9.3 vCPU-hours."]}}